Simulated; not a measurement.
{"formula": "ScTiAg4", "space_group": "P4/mmm", "property": "orbital make-up of the electronic states", "method": {"name": "r²SCAN, with Löwdin's projections of the states", "program": "our DFT code", "known_error": "In our tests on 61 crystals, our DFT code and VASP agreed within 0.05 eV on a centre and 1 point on a share nine times in ten, but another choice of orbitals often changes a share by 10 to 60% of itself, and typically moves a centre by 0.1 eV, or by 0.3 for an early metal's d and 0.7 for a metal's p."}, "notes": ["Our DFT code projects the states on free atoms' orbitals, made orthogonal by Löwdin's method, and our own script averages over energy, so counts and shares are approximate.", "A shell's centre is the mean energy of the middle 80% of its filled states, over all its element's atoms, and its marks are the means around their 10% and 90% points. Its count includes its share of the bonds, so a formally empty shell has one too.", "Energies are from the Fermi level, and states are counted down to −12 eV, or −17 for Sc 3d and Ti 3d. A shell may have gaps between its marks, so its centre is a mean and needn't be a level. Weight in a distant band can pull a mark far out, and the centre too.", "Densities of states are of both spins, and are converged to about 5%, except beside narrow peaks and in dips. Those at the Fermi level are averaged over about 0.1 eV, so beside a steep edge they take in its tail.", "The rest of the states lies in shells that aren't named, such as most elements' outer s, or in no orbital, as between the atoms. Most metals' empty p shells aren't projected on, so their neighbours' counts and shares take in part of that weight.", "The d shell of Sc is wide enough to take in part of the neighbours' states, so its weight in the filled states and at the Fermi level can be too high.", "The remaining notes are on the crystal's structure and ground state.", "r²SCAN can give a metal moments that are too large, or that the real one lacks, and can choose the wrong order."], "values": {"filled_shells": {"Sc 3d": {"electrons_per_atom": 1.9, "centre_eV": -2.11, "lower_mark_eV": -5.9, "upper_mark_eV": -0.4}, "Ti 3d": {"electrons_per_atom": 2.9, "centre_eV": -1.47, "lower_mark_eV": -5.4, "upper_mark_eV": -0.3}, "Ag 4d": {"electrons_per_atom": 9.8, "centre_eV": -5.34, "lower_mark_eV": -6.3, "upper_mark_eV": -4.3}}, "states_at_the_fermi_level_per_eV_per_atom": 0.35, "mean_states_per_eV_per_atom_in_ranges_from_the_fermi_level": {"−1.5 to 0 eV": 0.51, "−0.3 to 0 eV": 0.39, "0 to 0.3 eV": 0.35, "0 to 1.5 eV": 0.99}, "shares_at_the_fermi_level_percent": {"Ti 3d": 48, "Sc 3d": 20, "Ag 4d": 5, "the rest": 28}, "states_at_the_fermi_level_per_eV_per_atom_of_its_element": {"Sc 3d": 0.41, "Ti 3d": 1.0, "Ag 4d": 0.025}}, "structure": {"cell": {"a": 3.464, "c": 8.865}, "sites": [["Sc", "1a", 0, 0, 0], ["Ti", "1d", 0.5, 0.5, 0.5], ["Ag", "2g", 0, 0, 0.3374], ["Ag", "2h", 0.5, 0.5, 0.1721]], "relaxed_in": "r²SCAN", "starting_structure": "a calculated one from the Open Quantum Materials Database"}, "ground_state": {"method": "r²SCAN", "program": "our DFT code", "energy_above_hull_meV_per_atom": 51, "magnetic_order": "antiferromagnetic"}, "notes_on_the_results": {"notes": ["Within 1.5 eV of the Fermi level the density of states, per eV and atom and averaged over about 0.1 eV, is highest (1.80) at +1.15 eV. Within 1.5 eV of the Fermi level it is lowest (0.35) at +0.10 eV."]}, "run_times": {"this_property": ["Our DFT code, r²SCAN single point with density of states (12 atoms, 300 k-points, 1,444-point k-mesh for the density of states, spin-polarised): 66 s on 16 vCPUs (AMD EPYC)."]}}